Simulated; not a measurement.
{"formula": "BaGdAgTe2Se", "space_group": "Cmcm", "property": "Bader charges", "method": {"name": "r²SCAN+rVV10, with Bader's analysis of the density", "program": "our DFT code", "known_error": "In our tests on over 100 crystals, our DFT code's and VASP's mean charges of an element differed by 0.01 e in the median, and by about 0.3 e at most, in perchlorates, where our DFT code's match a calculation with all the electrons."}, "notes": ["A Bader charge is not an oxidation state: in a salt it's usually smaller, and in an alloy it also counts how the atoms share the space.", "Our own script averages the atoms' charges, and gives any maximum of the density on a bond between two like atoms of a non-metal or metalloid to those atoms.", "The values leave out spin–orbit coupling.", "The remaining notes are on the crystal's structure and ground state.", "Without spin–orbit coupling, a narrow gap in r²SCAN+rVV10 of a compound of Sb, Te, Hg or Tl can be too wide as well as too narrow.", "With spin–orbit coupling a gap in r²SCAN+rVV10 is usually too narrow, so it needn't be nearer the real one than the gap without.", "r²SCAN+rVV10 can choose the wrong magnetic order, or give one to a crystal that really has none."], "caution": "The crystal's structure or ground state is in some doubt; see the notes after the results.", "values": {"mean_charges_e": {"Ag": 0.08, "Ba": 1.43, "Gd": 1.79, "Te": -1.09, "Se": -1.12}, "mean_basin_volumes_Å3": {"Ag": 21.5, "Ba": 27.7, "Gd": 18.3, "Te": 41.5, "Se": 31.1}}, "structure": {"cell": {"a": 4.47, "b": 14.803, "c": 10.985}, "sites": [["Ag", "4c", 0, 0.4738, 0.25], ["Ba", "4c", 0, 0.7372, 0.25], ["Gd", "4a", 0, 0, 0], ["Te", "8f", 0, 0.3575, 0.0526], ["Se", "4c", 0, 0.0735, 0.25]], "relaxed_in": "r²SCAN+rVV10", "starting_structure": "a calculated one from the Open Quantum Materials Database"}, "ground_state": {"method": "r²SCAN+rVV10", "program": "our DFT code", "energy_above_hull_meV_per_atom": 1, "magnetic_order": "antiferromagnetic", "kind_of_order_is_decided_in_this_method": false}, "notes_on_the_results": {"notes": ["The remaining notes are on the crystal's structure and ground state.", "The magnetic order is undecided, since the lowest states are too close to rank with confidence.", "The gap depends on the order: in r²SCAN+rVV10 and on the same k-points, another state, with a net moment of 7.0 μB per formula unit, has a gap that is 0.22 eV narrower.", "The ground state's band edges weren't searched for again with spin–orbit coupling, so its gap with that may be too wide."]}, "run_times": {"this_property": ["Our DFT code, r²SCAN+rVV10 single point with Bader charges (24 atoms, 90 k-points, spin-polarised): 3.3 min on 16 vCPUs (Intel Xeon)."]}}